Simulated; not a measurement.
{"formula": "Cs2Mg3SnAs4", "space_group": "Cm", "property": "refractive index and optical absorption", "method": {"name": "r²SCAN with spin–orbit coupling, by independent particles, with the shift that would give HSE06's gap without the coupling, and without excitons, local fields or phonons", "program": "dft"}, "notes": ["Optical spectrum by independent particles, in the DFT code with r²SCAN and spin–orbit coupling, on the structure that r²SCAN+rVV10 relaxed, without excitons, local fields or phonons. Each transition is smeared by 0.1 eV, which limits how well an onset is placed."], "caution": "Some of these results are doubtful; see the notes after them.", "structure": {"cell": {"a": 19.225, "b": 4.409, "c": 7.654, "beta": 113.5}, "sites": [["Cs", "2a", 0, 0, 0], ["Cs", "2a", 0.4961, 0, 0.5054], ["Mg", "2a", 0.1826, 0, 0.8412], ["Mg", "2a", 0.2907, 0, 0.615], ["Mg", "2a", 0.6804, 0, 0.3628], ["Sn", "2a", 0.7994, 0, 0.1513], ["As", "2a", 0.1407, 0, 0.4767], ["As", "2a", 0.3457, 0, 0.014], ["As", "2a", 0.6509, 0, 0.9892], ["As", "2a", 0.8447, 0, 0.5215]], "relaxed_in": "r²SCAN+rVV10", "starting_structure": "a calculated one, made by putting other elements into a structure from the Materials Project or the Crystallography Open Database and relaxing it with the learned potential PET-OMat"}, "values": {"refractive_index_at_589_nm": null, "onset_of_direct_absorption_at_1_per_μm_eV": null}, "ground_state": {"method": "r²SCAN+rVV10", "program": "dft", "energy_above_hull_meV_per_atom": 3, "magnetic_order": "none"}, "notes_on_the_results": {"notes": ["Since the unshifted direct gap with the coupling is so narrow, none of the figures in these notes is given as a value.", "Every transition is moved up by 0.26 eV, which without the coupling would make the least direct gap 0.35 eV, as in HSE06. The coupling narrows r²SCAN's least direct gap by 0.04 eV, to 0.05 eV, which the shift makes 0.30 eV. It narrows r²SCAN's band gap by 0.04 eV, and the same change turns the 0.35 eV in HSE06 into 0.30 eV.", "Averaged over polarisations, absorption reaches 1 per μm (10⁴ cm⁻¹) at 0.30 eV, which is at the band gap of 0.30 eV, and 10 per μm at 2.81 eV. At 589 nm (2.10 eV) it is 6.4 per μm.", "Some polarisation reaches 1 per μm at 0.30 eV, and at 1.26 eV all of them do, a spread of 0.96 eV. The first polarisation lies along b and the last nearly perpendicular to the bc plane, 90° apart.", "Up to 7 eV, the mean ε₂, smoothed by 0.1 eV, has peaks of 1.8 at 2.2 eV and 11 at 5.1 eV.", "With the ions held, the mean permittivity is 12.23 in the static limit, for a long-wave index of 3.50 and a birefringence of 1.256. At 589 nm the mean refractive index is 2.91 (2.80 along b, 2.88 at 5° from a and 3.05 nearly perpendicular to the ab plane), with a birefringence of 0.247. That photon's energy lies above the direct gap, so the index there is the real part of a complex one, and can change fast with the wavelength. The mean index rises by 0.2240 from 656 to 486 nm, for an Abbe number of 8.5, which doesn't count, since the crystal absorbs at or near those wavelengths.", "Sunlight (AM1.5G) offers 68.9 mA/cm² above the band gap of 0.30 eV, of which a film 500 nm thick on a mirror, with no reflection at its front, absorbs 66.2. With only the radiative loss of a perfect absorber with that gap, the film's efficiency would be 5.0%.", "Without the coupling, by the same functional and shift, absorption would reach 1 per μm at 0.35 eV, which is at its band gap of 0.35 eV; the spread between polarisations would be 0.91 eV; at 589 nm the absorption would be 6.0 per μm and the index 2.92; the film's efficiency would be 6.7%.", "The shift exceeds the unshifted direct gap with the coupling, so the strength of the absorption near the edge is uncertain. The coupling could be strong enough here to have inverted the bands, which this crystal's symmetry wouldn't show. If it has, this isn't an ordinary insulator's spectrum. With the coupling the unshifted direct gap is under 0.15 eV. In this sum one k-point at so narrow a gap stands for its whole cell of the mesh, or is missed, so the absorption near the edge and the permittivity can be out several times over.", "The remaining notes are on the crystal's structure and ground state.", "In r²SCAN+rVV10, a gap as narrow as this crystal's is often half the real one, or less."], "on_the_method": {"known_error": "Our tests don't cover a spectrum that fails its checks."}}, "run_times": {"this_property": ["r²SCAN single point, 2 runs (10 atoms): 20 s (36 k-points) and 45 s (135 k-points) on 4 vCPUs (Intel Xeon).", "r²SCAN single point (10 atoms, 405 k-points): 37 s on 16 vCPUs (Intel Xeon).", "r²SCAN single point with band energies (10 atoms, 135 k-points, bands at 241 k-points): 26 s on 16 vCPUs (AMD EPYC).", "r²SCAN single point with band energies, 2 runs (10 atoms, 135 k-points): 24 s (bands at 21 k-points) and 48 s (bands at 15 k-points) on 4 vCPUs (Intel Xeon).", "HSE06 single point with band energies, 3 runs (10 atoms, 48 k-points, bands at 5 k-points): 50 to 74 s each on 16 vCPUs (Intel Xeon), summing to 3.0 min.", "r²SCAN+SOC single point with band energies (10 atoms, 120 k-points, with a search for the band edges over many further k-points): 42 s on 16 vCPUs (Intel Xeon).", "r²SCAN+SOC ground state and band symmetries (10 atoms, 144 k-points): 91 s on 16 vCPUs (AMD EPYC).", "r²SCAN+SOC single point with independent-particle optics (10 atoms, 135 k-points, 1,080-point k-mesh for the optics, 228 bands): 12 min on 16 vCPUs (Intel Xeon).", "r²SCAN single point with independent-particle optics, 2 runs (10 atoms, 114 bands): 54 s (135 k-points, 1,080-point k-mesh for the optics) and 54 s (200 k-points, 100-point k-mesh for the optics, k·p interpolation between the k-points) on 16 vCPUs.", "Together these used 5.4 vCPU-hours."]}}